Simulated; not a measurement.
{"film": "amorphous InGaZnO₄ of low density (5.24 g/cm³)", "defect": "one added H", "method": "Plane-wave PAW DFT in VASP 6.6.1, with the potentials In_d, Ga_d_GW, Zn, O and H, at 450 eV, in a periodic amorphous cell of about 72 metal atoms, made self-consistent at the one k-point (¼, ¼, ¼). Each run begins with a rough one in PBEsol, which in a charged cell gives a BRMIX warning, as it starts from neutral atoms. Every run is a single point at a structure that r²SCAN relaxed in our DFT code, in a cell that a learned potential had quenched. A defect's structure is a minimum from a search about one site. It needn't be the lowest there, nor its charge the stable one. The cell has one defect for about 100 O, and a uniform background cancels any charge. Its O are matched to the perfect film's by the least movement, which also names any vacant site, and a distance from the defect is from the nearest of that site and its H. r²SCAN and LAK are meta-GGAs, and HSE06 is a screened hybrid. A shift is a core electron's binding energy, as XPS sees it, less its element's mean in the perfect cell. An initial-state shift has no hole, and is that of the depth of r²SCAN's 1s level, for the metals too. A shift with the hole comes from the cost in total energy of taking an electron from one atom's O 1s, In 3d, Ga 2p or Zn 2p shell and out of the cell, while the valence electrons relax, without spin, and the atoms and the other core electrons are held. That cost less the 1s level's depth is set against its mean over eight O, or two atoms of that metal, drawn at random from the perfect cell, and the difference is added to the initial-state shift. A defect's cell is aligned with the perfect one on the levels of the half of the atoms that lie furthest from the defect. The atoms described are any hydroxyl's O, the nearest metal to any H on metal and, where electrons are trapped, the nearby metal or pair of metals whose spheres gain most s electrons in r²SCAN. Beside an H, those must also match the metals that hold the electrons in our DFT code. If that leaves no O or no metal, the most changed one is added, which is that within 4 Å whose 1s level the defect moves most, up or down. In, Ga and Zn count as bonded to O within 2.65, 2.35 and 2.5 Å, and to H within 2.45, 2.2 and 2.25, and H to O within 1.3.", "film's_making": "The film is modelled by 8 cubic, periodic and stoichiometric cells of 168 atoms, with no surface and no hydrogen of their own. A learned potential cooled each from a melt, at 10 K/ps from 1,900 to 700 K, in a swollen box that it then released, which left it less dense, with wider voids. r²SCAN relaxed the cells to zero pressure, though a cube keeps a shear stress of about 1 GPa, and aged them: it put a vacancy (neutral, and +2) or a proton at each O, or a hydride beside each metal atom, relaxed, undid that and relaxed again, and kept any form that was over 0.04 eV lower with no O–O or metal–metal bond. A wider search can still find lower ones. A sputtered or ALD film isn't made so, and its structure may differ.", "known_errors": "An initial-state shift can have the wrong sign beside a defect: in our first 450 or so defects, r²SCAN's hole added 0.4 to 1.0 eV at a hydroxyl, and took 0.3 to 1.0 eV from a metal with trapped electrons, 0.2 ± 0.1 from a hydride's metal and 0.1 ± 0.2 from an O beside a vacancy. Beside a charged defect that was alone, with no free carriers, the shifts would be roughly 0.2 eV higher for each positive charge and lower for each negative one, which can be 100% of them, and that isn't added. The few drawn atoms leave the zero of the shifts with a hole unsure by about 0.04 eV, or 8% of a shift of 0.5 eV. In five defects' cells, a cutoff of 600 eV or four k-points moved r²SCAN's shifts by at most 0.01 eV, or 2% of their mean size. Between gases, such shifts were within about 5% of those of PySCF with all electrons, though each metal had only two or three gases. No larger cell was tried, and no second code has repeated a film.", "lab_check": "Against hydroxyls' measured O 1s shifts in eight crystalline hydroxides and oxyhydroxides, r²SCAN's were 14% (0.16 eV) off on average, mostly too small, which passes our bar of 25%. LAK's and HSE06's were 12% off. In amorphous InGaZnO₄, ZnGa₂O₄ and ZnAl₂O₄, seven separations of O 1s from a metal's line, less the same in that metal's own oxide, were 92% (0.23 eV) off in r²SCAN, which misses that bar, though the sources themselves scatter by 0.1 to 0.3 eV. The shifts of metal–metal bonds in GaSe and InSe had the right sign and were 33% too small, but are too few for a test. No shift at a vacancy or a hydride was checked.", "series": "XPS shifts: added H atoms in amorphous InGaZnO₄ of low density (5.24 g/cm³)", "cell": {"name": "cell 3, site 79", "atoms_with_no_defect": "In24 Ga24 Zn24 O96", "side_Å": 13.47, "film's_density_g/cm³": 5.24}, "charge": "+1", "hydrogen_is": "a hydroxyl", "atoms_within_4_Å_of_the_defect_or_described_below,_by_their_numbers_in_this_cell,_xyz_in_Å": "H 168: 0.00 0.00 0.00; O 97: 0.62 0.73 -0.17; O 137: -1.36 -1.18 1.15; In 12: 2.41 0.64 1.18; O 132: 1.74 -1.11 1.97; Zn 56: 0.50 2.85 -0.06; In 5: -2.77 0.40 0.98; Zn 53: 0.07 -1.75 2.46; In 11: 1.98 1.31 -2.06; Ga 43: -1.57 -2.93 0.62; O 91: 2.50 2.29 -0.23; O 122: -2.44 1.55 -2.04; O 127: -1.93 1.39 2.65; O 73: -2.72 2.51 0.47; O 154: 0.38 3.22 -1.89; O 79: 0.66 0.97 -3.63; O 109: 3.22 -0.43 -2.07; O 141: -0.05 -3.65 1.34; O 92: -0.08 3.55 1.60; O 146: -3.93 -0.29 -0.65", "about_this_form": ["The film doesn't go back once this defect is undone, so its changes include a lasting rearrangement."], "atoms": [{"line": "O 1s of atom 97", "is": "a hydroxyl's O", "neighbours_(and_how_many_O_each_metal_has)": "Zn at 2.12 Å (4 O), In at 2.25 Å (5 O), In at 2.40 Å (6 O); H at 0.970 Å", "from_the_defect_Å": 0.97, "in_the_perfect_film": "Zn at 1.97 Å (4 O), In at 2.07 Å (6 O), In at 2.14 Å (5 O)", "moved_from_there_Å": 0.59, "initial-state_shift_in_r²SCAN_eV": 0.18, "of_which_the_change_from_the_perfect_film_eV": 1.02, "shift_with_the_hole_eV": {"r²SCAN": 0.66, "LAK": 0.78, "HSE06": 0.65}}, {"line": "Zn 2p of atom 56", "is": "the most changed metal within 4 Å", "neighbours": "O at 1.87, 1.89, 2.09 and 2.12 Å; nearest metal In at 2.93 Å", "from_the_defect_Å": 2.89, "in_the_perfect_film": "O at 1.89, 1.96, 1.97 and 2.18 Å; nearest metal Ga at 2.84 Å", "moved_from_there_Å": 0.43, "initial-state_shift_in_r²SCAN_eV": 0.07, "of_which_the_change_from_the_perfect_film_eV": 0.33, "shift_with_the_hole_eV": {"r²SCAN": 0.14, "LAK": 0.13, "HSE06": 0.12}}], "other_atoms_within_4_Å": {"columns": "the atom (and its neighbours), its distance from the defect in Å, its initial-state shift in r²SCAN, and the change in that from the perfect film, in eV", "rows": ["O 137 (InGaZn) 2.14 0.27 0.65", "In 12 (5 O) 2.76 -0.63 -0.15", "O 132 (InZn2) 2.85 -1.06 -0.12", "In 5 (5 O, was 6 O) 2.97 0.20 0.30", "Zn 53 (4 O) 3.02 -0.09 0.29", "In 11 (6 O, was 5 O) 3.14 -0.15 -0.17", "Ga 43 (4 O) 3.38 0.31 0.20", "O 91 (In2Zn2, was In2Zn) 3.40 -0.11 0.33", "O 122 (In3, was In4) 3.54 -0.35 -0.28", "O 127 (InGa2) 3.56 0.00 -0.04", "O 73 (In2Ga, was In2GaZn) 3.73 -0.32 -0.10", "O 154 (In2Zn2) 3.75 -0.53 -0.33", "O 79 (In3Zn) 3.81 -0.55 -0.32", "O 109 (In3) 3.85 -0.25 -0.18", "O 141 (Ga2Zn) 3.89 0.13 0.14", "O 92 (InGaZn) 3.90 0.38 0.38", "O 146 (In3) 3.99 -0.13 -0.13"]}, "initial-state_shifts_in_r²SCAN_of_the_cell's_95_O_other_than_a_hydroxyl's": {"mean_change_from_the_perfect_film_of_the_12_within_4_Å_eV": 0.0, "greatest_eV": {"here": 1.05, "at_the_same_sites_in_the_perfect_film": 1.15}, "number_over_+0.8_eV": {"here": 6, "at_the_same_sites_in_the_perfect_film": 4}}, "rough_addition_to_the_shifts_beside_the_defect_if_it_were_alone,_with_no_background_or_free_carriers,_as_a_point_charge_in_the_film's_calculated_static_permittivity_eV": 0.25, "mean_seconds_for_one_hole_on_16_vCPUs,_with_the_last_two_starting_from_r²SCAN's_orbitals": {"the start in PBEsol": 240, "r²SCAN": 392, "LAK": 491, "HSE06": 2872}, "run_times": ["r²SCAN ground state, with core levels and field gradients, in VASP, 2 runs (168 to 169 atoms): 670 to 925 s each on 16 vCPUs (AMD EPYC, Intel Xeon).", "single points with a core hole in r²SCAN, then LAK, then HSE06, in VASP, 2 runs (169 atoms): 3,634 to 4,358 s each on 16 vCPUs (AMD EPYC, Intel Xeon).", "LAK ground state, with core levels and field gradients, in VASP (169 atoms): 817 s on 16 vCPUs (AMD EPYC).", "HSE06 ground state, with core levels and field gradients, in VASP (169 atoms): 3,711 s on 16 vCPUs (AMD EPYC)."]}